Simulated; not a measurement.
{"formula": "KCaSiO3(OH)", "space_group": "P2_1", "property": "effective masses", "method": {"name": "r²SCAN without spin–orbit coupling or phonons, as the bare bands' conductivity masses, averaged over each edge's carriers at 300 K", "program": "The DFT code and BoltzTraP2 26.3.1", "known_error": "In our tests against HSE06 with spin–orbit coupling, r²SCAN's mean masses were 8% off for the electrons of 12 semiconductors and 13% off for the holes of nine, which were mostly too light."}, "notes": ["A carrier's mass is the harmonic mean over directions.", "The distance to the next band is the least at one k-point, among the states within 0.1 eV of the edge.", "Values are capped at 50 mₑ. A heavier mass is only rough, and the interpolation's noise can make it far too light.", "Coordinates of k are in the reciprocal axes of the conventional cell.", "The remaining notes are on the crystal's structure and ground state.", "The gap in r²SCAN is typically 20 to 30% too narrow, by our tests."], "values": {"electron_mass_mₑ": 0.52, "electron_masses_by_direction_mₑ": {"along b": 0.5, "at 11° from the normal to the bc plane": 0.51, "at 11° from c": 0.57}, "electron_density_of_states_mass_mₑ": 0.51, "effective_density_of_conduction_states_at_300_K_per_cm3": 9.3e+18, "conduction_bottom_at": "Γ", "distance_to_the_next_conduction_band_eV": 1.32, "hole_mass_mₑ": 2.6, "hole_masses_by_direction_mₑ": {"along [101]": 1.2, "along [10−1]": 2.9, "along b": "over 50"}, "hole_density_of_states_mass_mₑ": 7.0, "effective_density_of_valence_states_at_300_K_per_cm3": 4.7e+20, "valence_top_at": "zone-boundary point k = (0, 0.5, 0)", "distance_to_the_next_valence_band_eV": 0.0}, "structure": {"cell": {"a": 5.549, "b": 7.447, "c": 5.605, "beta": 118.93}, "sites": [["K", "2a", 0.1448, 0, 0.2814], ["Ca", "2a", 0.4942, 0.2476, 0.0063], ["H", "2a", 0.4604, 0.7309, 0.4612], ["Si", "2a", 0.1803, 0.489, 0.372], ["O", "2a", 0.1527, 0.9984, 0.7871], ["O", "2a", 0.3101, 0.6715, 0.2904], ["O", "2a", 0.3045, 0.3235, 0.2762], ["O", "2a", 0.3137, 0.4937, 0.7021]], "relaxed_in": "r²SCAN", "starting_structure": "a calculated one from the Materials Project"}, "ground_state": {"method": "r²SCAN", "program": "dft", "energy_above_hull_meV_per_atom": 17, "magnetic_order": "none"}, "notes_on_the_results": {"notes": ["The valence band comes within 0.02 eV of its top at Γ too.", "Holes, whose edge lies at the zone-boundary point k = (0, 0.5, 0): 1.25 mₑ along [101], 2.93 along [10−1] and 83 along b, with a harmonic mean of 2.60. Their band comes within 0.02 eV of that edge at Γ, where the gap counts as direct. Their density-of-states mass, with all bands and valleys, is 7.01 mₑ. Two bands meet at the edge, to within 5 meV."]}, "run_times": {"this_property": ["r²SCAN single point with band energies, 5 runs (16 atoms, 48 k-points): from 12 s (bands at 80 k-points) to 31 s (bands at 320 k-points) on 16 vCPUs (Intel Xeon), summing to 93 s.", "r²SCAN single point with band energies, 2 runs (16 atoms, 48 k-points): 15 s (bands at 1 k-point) and 18 s (bands at 5 k-points) on 4 vCPUs (Intel Xeon).", "BoltzTraP2, band interpolation and Boltzmann transport (16 atoms, 4 bands, 556 irreducible k-points): 17 s on 4 vCPUs (AMD EPYC).", "Together these used 28 vCPU-minutes."]}}